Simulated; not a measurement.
{"formula": "Cu2O3", "space_group": "Fdd2", "property": "point defect", "of": {"defect": "Cl on O's site", "site": ["O", "8a", 0, 0, 0.0763]}, "method": {"name": "DD-RSH-CAM supercell at one k-point, with the atoms held where r²SCAN left them after a search in PBEsol, and corrected for its size", "program": "VASP 6.6.1, with our DFT code for the band gap and the permittivities, and pydefect 0.10.1 for the correction", "known_error": "Seventeen donors' levels were 0.19 eV from measured ones on average, but the six deeper than 0.1 eV were 0.4 off and the worst 1.7."}, "caution": "Some of these results are doubtful; see the notes after them.", "structure": {"cell": {"a": 9.577, "b": 11.875, "c": 3.446}, "sites": [["Cu", "16b", 0.1165, 0.2031, 0], ["O", "8a", 0, 0, 0.0763], ["O", "16b", 0.018, 0.3318, 0.1223]], "relaxed_in": "r²SCAN", "starting_structure": "a calculated one from the Alexandria database"}, "values": {"stable_charges": null, "transition_levels": null}, "ground_state": {"method": "r²SCAN", "program": "our DFT code", "energy_above_hull_meV_per_atom": 73, "magnetic_order": "none"}, "notes_on_the_results": {"notes": ["Those differ slightly, which adds to the error of any difference between the runs, and can by itself fail a check.", "Charges from +1 to −1 were calculated, in a supercell of 80 atoms whose images lie 9.6 Å apart. There, at one mean-value k-point, away from Γ, VASP relaxed ten defect structures with PBEsol, and then, with r²SCAN, the best at each charge that the defect held. A relaxation stops, often at its first step in the second functional, once it is predicted to gain under 4 meV more in the first or 8 meV in the second, and that gain is counted. One that runs out of steps may have up to 50 meV left. The size correction (after Kumagai and Oba) uses a static permittivity of 11.3 to 17.8 by axis, from our DFT code's perturbation theory with r²SCAN. That functional gives this crystal a direct gap of only 0.42 eV, so the permittivity is a rough one, from a coarse k-mesh that avoids the points of high symmetry. Of two sites it is on the one that is lowest at a charge of +1, by 0.56 eV in PBEsol. Its other charges were started only there, and on another site its levels may differ.", "VASP then ran DD-RSH-CAM on two of the defect's structures and on the perfect cell, with the atoms held. Those are the states that were stable in r²SCAN or might become so, and the hybrid hasn't tested any other charge. The valence-band top is the perfect cell's highest level, moved by r²SCAN's step from its k-point to the true top, and the gap of 1.9 eV is DD-RSH-CAM's by our DFT code. DD-RSH-CAM's share of exact exchange falls from 100% at short range to 7% at long range, which is the inverse of the crystal's electronic permittivity, and is half way between at 0.3 Å. In our tests DD-RSH-CAM gives Cu₂O its measured gap, but makes those of CuCl, CuBr and CuI 0.5 to 0.8 eV too wide.", "Its levels in DD-RSH-CAM aren't settled, since not every run finished soundly.", "Counting from the valence-band top, the study from r²SCAN's energies, in HSE06's gap of 1.5 eV, has (+1/0) not settled.", "These further numbers aren't settled. DD-RSH-CAM has only a state at a charge of +1, and so no level.", "The remaining notes are on the crystal's structure and ground state.", "In r²SCAN, a gap as narrow as this crystal's is often half the real one, or less."]}, "run_times": {"this_property": ["Our DFT code, r²SCAN DFPT permittivity and Born charges with their ground state (10 atoms, 384 k-points, further k-points of its own for the field's response): 31 s on 16 vCPUs (AMD EPYC).", "Our DFT code, RPA@r²SCAN dielectric matrix at one q-point with its ground state (10 atoms, 5 k-points, 880 empty bands, 150 eV screening cutoff): 17 s on 4 vCPUs (Intel Xeon).", "Our DFT code, DD-RSH-CAM single point (10 atoms, 192 k-points): 59 s on 16 vCPUs (Intel Xeon).", "Our DFT code, DD-RSH-CAM's screened stand-in single point with band energies (10 atoms, 192 k-points, bands at 3 k-points): 2.2 min on 16 vCPUs (Intel Xeon).", "Our DFT code, r²SCAN single point (10 atoms, 160 k-points): 12 s on 4 vCPUs (Intel Xeon).", "Our DFT code, HSE06 single point with band energies (10 atoms, 192 k-points, bands at 3 k-points): 3.2 min on 16 vCPUs (Intel Xeon).", "Our DFT code, r²SCAN single point with band energies (10 atoms, 192 k-points, bands at 4 k-points): 13 s on 4 vCPUs (Intel Xeon).", "Our DFT code, r²SCAN DFPT permittivity and Born charges with their ground state (10 atoms, 81 k-points): 12 min on 4 vCPUs (Intel Xeon).", "Our DFT code, r²SCAN DFPT Γ-point phonons with their ground state (10 atoms, 81 k-points): 15 min on 16 vCPUs (AMD EPYC).", "pydefect, finite-size charge corrections, 10 runs: 2 to 3 s each on 4 vCPUs, summing to 21 s.", "Its runs, timed or not, include those on the perfect crystal, and the semilocal search for the defect's structures."]}}